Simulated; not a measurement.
{"formula": "TeSe2O6", "space_group": "P2_1/c", "property": "surface energy and band edges", "of": {"face": "(1 1 0)", "terminations": ["O, with O at 0.32 Å and Se at 0.59 Å beneath it as cut", "TeO2, with O at 0.59 Å beneath it as cut"]}, "method": {"name": "r²SCAN on a slab", "program": "dft"}, "notes": ["The cut breaks 5.6 Te–O (2.15 to 2.17 Å) and 1.4 Se–O (1.72 Å) bonds per nm², for the two new faces together.", "The slab's two sides differ, so its energy and stress are their means, and any pair of numbers is in the order of the terminations.", "The slab is bare and stoichiometric. A learned potential (PET-OMat) chose its cut and starting positions, from which r²SCAN relaxed it, with its middle held.", "The values leave out spin–orbit coupling.", "The remaining notes are on the crystal's structure and ground state.", "The gap in r²SCAN is typically 20 to 30% too narrow, by our tests.", "With spin–orbit coupling a gap in r²SCAN is usually too narrow, so it needn't be nearer the real one than the gap without."], "caution": "Some of these results are doubtful; see the notes after them.", "structure": {"cell": {"a": 4.93, "b": 8.901, "c": 7.157, "beta": 109.36}, "sites": [["Te", "2a", 0, 0, 0], ["Se", "4e", 0.3584, 0.1459, 0.6765], ["O", "4e", 0.0958, 0.0486, 0.7306], ["O", "4e", 0.2504, 0.1723, 0.1893], ["O", "4e", 0.37, 0.6478, 0.5986]], "relaxed_in": "r²SCAN", "starting_structure": "a calculated one from the Open Quantum Materials Database", "slab": {"atoms": 54, "thickness_A": 12.4, "surface_cell": {"a": 7.16, "b": 10.17, "gamma": 80.8}}}, "values": {"mean_surface_energy_J_per_m2": null, "ionisation_energy_eV": null, "electron_affinity_eV": null}, "ground_state": {"method": "r²SCAN", "program": "dft", "energy_above_hull_meV_per_atom": 72, "magnetic_order": "none"}, "notes_on_the_results": {"notes": ["More than 3.5 Å below the face, neighbouring atoms move 0.7 Å against each other as the slab relaxes, so it may no longer be a piece of this crystal. So its figures are unreliable, and none is given as a value."], "on_the_method": {"known_error": "None applies, since it gives no value."}}, "run_times": {"this_property": ["The learned potential PET-OMat, first guess at the structure, which DFT may not use (18 atoms): 13 s on 4 vCPUs (Intel Xeon).", "The learned potential PET-OMat, screening and relaxations of candidate slabs, 4 runs: from 2.3 min (at most 128 atoms, 1 face) to 10 min (at most 128 atoms, 13 faces) on 16 vCPUs, summing to 24 min.", "r²SCAN relaxation in a fixed cell, 5 runs (cell with vacuum): from 61 s (72 atoms, 4 k-points, 10 steps) to 8.4 min (180 atoms, 4 k-points, 18 steps) on 16 vCPUs, summing to 20 min.", "r²SCAN single point, 9 runs: from 16 s (36 atoms, 24 k-points) to 3.0 min (90 atoms, 48 k-points, cell with vacuum) on 16 vCPUs, summing to 9.9 min.", "r²SCAN single point, 2 runs (18 atoms): 15 s (36 k-points) and 20 s (48 k-points) on 4 vCPUs (Intel Xeon).", "r²SCAN single point with band energies, 2 runs (bands at 14 k-points, cell with vacuum): 2.0 min (108 atoms, 6 k-points) and 7.9 min (180 atoms, 4 k-points) on 16 vCPUs (Intel Xeon).", "r²SCAN single point with band energies, 2 runs (18 atoms, bands at 1 k-point): 9 s (24 k-points) and 11 s (40 k-points) on 4 vCPUs (Intel Xeon).", "HSE06 single point with band energies (18 atoms, 40 k-points, bands at 2 k-points): 1.9 min on 16 vCPUs (Intel Xeon).", "Together these used 18 vCPU-hours.", "These runs were for 3 cuts of its faces together."]}}